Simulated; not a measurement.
{"formula": "AsI3", "space_group": "R-3", "property": "relaxed structure and ground state", "method": {"name": "BEEF-vdW", "program": "VASP 6.6.1", "in_general": "The crystal is relaxed with density functional theory in VASP, a plane-wave PAW code, using BEEF-vdW, a nonlocal van der Waals functional that was trained on molecules, solids and surfaces, with spin. DFT starts from a learned potential's guess (PET-MAD or PET-OMat) where that lies near the starting structure, and from the starting structure too where the guess goes far. A few collinear magnetic orders are tried wherever a moment survives, and the relaxation keeps the starting symmetry unless such an order lowers it. All this is at 0 K, for perfectly ordered crystals, without zero-point energy, spin–orbit coupling or a Hubbard U. VASP gives the energies, forces and stresses, and our own optimiser moves the atoms and the cell, with the stress corrected for the finite cutoff.", "caveats": ["Spin–orbit coupling, which is left out, may narrow this gap. In our tests on 207 iodides, pooled over methods from PBE and r²SCAN to hybrids and G₀W₀, it took 0.2 eV off the gap in the median, and up to 0.5."]}, "structure": {"cell": {"a": 7.619, "c": 23.095}, "sites": [["As", "6c", 0, 0, 0.1965], ["I", "18f", 0.0036, 0.3097, 0.751]], "relaxed_in": "BEEF-vdW", "starting_structure": "a measured one from the Crystallography Open Database", "before_relaxation": {"space_group": "R-3", "cell": {"a": 7.208, "c": 21.436}, "sites": [["As", "6c", 0, 0, 0.1985], ["I", "18f", 0, 0.3182, 0.7489]]}}, "values": {"volume_Å3_per_atom": 48.37, "density_g_per_cm3": 3.91, "formation_energy_eV_per_atom": -0.205, "band_gap_eV": 2.21, "least_direct_gap_eV": 2.27, "magnetic_order": "none"}, "measured": ["Measured at an unlisted temperature: a = 7.208 Å and c = 21.436 Å (Trotter, Zeitschrift für Kristallographie 121, 81, 1965; COD 9008097). The relaxed volume is 20.4% larger. In the measured cell, the relaxed fractional coordinates put every atom within 0.09 Å of its measured place."], "notes_on_the_results": {"notes": ["Relaxed AsI₃: space group R-3, 8 atoms in the primitive cell, 48.37 Å³ per atom, 3.91 g/cm³", "Neighbours: As has 3 I at 2.64 Å [AsI₃ trigonal pyramid]. I has 1 As at 2.64 Å.", "The strongest bonds, judged by their lengths, form separate AsI₃ groups, and the shortest contact between those is As–I at 3.69 Å.", "Formation energy: −0.205 eV per atom, from grey As (space group R-3m) and solid I₂ (space group Cmce).", "Magnetism: no moments survive from a start with parallel spins.", "Band gap (BEEF-vdW): 2.21 eV, indirect, from a point near k = (0, 0.14, 1.25) to Γ. The least direct gap is 2.27 eV, at a point near k = (0, 0, 0.84). Spin–orbit coupling, which is left out, may narrow this gap. In our tests on 207 iodides, pooled over methods from PBE and r²SCAN to hybrids and G₀W₀, it took 0.2 eV off the gap in the median, and up to 0.5. Here k is in the reciprocal axes of the conventional cell."]}, "run_times": {"this_calculation": ["VASP, BEEF-vdW single point (8 atoms, 16 k-points, spin-polarised, light settings): 37 s on 16 vCPUs (AMD EPYC).", "The learned potential PET-OMat, finite-difference Hessian to precondition DFT's relaxation, 2 runs (8 atoms): 12 to 13 s each on 4 vCPUs (AMD EPYC).", "VASP, BEEF-vdW relaxation, 2 runs (8 atoms): 3.5 min (4×4×4 k-mesh, 3 steps) and 4.0 min (16 k-points, 6 steps) on 16 vCPUs (AMD EPYC).", "VASP, BEEF-vdW single point with band energies (8 atoms, 25 k-points, bands at 76 k-points): 2.4 min on 16 vCPUs (AMD EPYC).", "Together these used 2.9 vCPU-hours."]}}